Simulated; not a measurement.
{"step": "SiH3Cl* → SiH3* + Cl*", "covered_by": "Me-amd*, 5 in the cell, or 3.2 a nm²", "abbreviations": {"Me-amd": "N,N'-dimethylacetamidinate, C4H9N2"}, "face": "CoSi(100)", "about": "Part of a network of reactions for the thermal atomic layer deposition of CoSi on itself. The slab was cut from the crystal at rev-vdW-DF2's lattice (a = 4.419 Å), and is 7.5 Å thick, with its lowest 50% of atoms held and Co and Si outermost. In rev-vdW-DF2 it had the lowest surface energy, by only 1 to 3%, of 29 endings of 6 low-index faces that aren't polar, each in its smallest cell, at chemical potentials midway between those of the film's equilibria with its two neighbouring solids. In rev-vdW-DF2's tests of this slab with Cl, CO and an adatom, a finer k-mesh than the energies' moved an energy of adsorption by up to 0.008 eV (0.5%), a wider cell (where the site was the same) by 0.005 eV (0.3%), and more held layers by 0.01 eV (0.7%), where the percentages are of those energies' mean size. The clean slab has no moment in rev-vdW-DF2, but r²SCAN+rVV10 has a magnetic state that is 20 meV an atom lower, which isn't used.", "method": "Plane-wave PAW DFT in our DFT code. rev-vdW-DF2 made the structures and vibrations, from starts that learned potentials proposed, and r²SCAN+rVV10, optB88-vdW and RPBE are single points on those structures. optB88-vdW is close kin to rev-vdW-DF2, so their agreement shows little. RPBE has no dispersion, so it binds large fragments too weakly, to the slab and to each other. A star marks what is adsorbed. Energies are electronic, with no zero-point energy unless they say so. PET-MAD ran with D3 dispersion. The slab is Co64Si64, with its lowest 64 atoms held, in a cell of 1.56 nm² by 25 Å, with a dipole correction. Its k-mesh is 2×2 shifted for structures and 2×2 shifted for energies, which are extrapolated from a Gaussian smearing of 0.2 eV. Each energy had a search for lower electronic states. rev-vdW-DF2's also tested for a magnet, and the other methods have spin only where it found one. In a bond or a structure the slab's atoms are marked (s) and the layer's (l), and z is from the slab's highest atom under the layer alone. Atoms count as bonded within 1.22 times the sum of their covalent radii plus 0.1 Å, and hollows of different stacking aren't told apart. Wavenumbers are with the slab held still, so by the reduced mass the stretch of a bond to one of its atoms is too low, by up to about half where that atom is much the lighter. The layer is held still too, so the stretch of a heavy atom's bond to one of its light atoms can be several times too low. The layer's copies are spectators, and whatever the equation names is added to them. Every structure has that same count, which stay whole on the slab but are arranged anew, and its energy is taken against the layer alone, as its own search arranged it, which needn't be the lowest way. What is added can squeeze the spectators into the rest of a small cell, which can cost more than on a wide face at this coverage. Only a metal atom that is added, bare or in a complex, may bond to spectators, and not if one of its ligands is their like. Any other bond to one counts as another species, and so as another step. Whether such a layer would form, or last at a process's temperature, isn't tested here. Each reactant and product is at its lowest found, in a cell of its own with the whole layer. But SiH3Cl* was sought by landing the free molecule, so a lower form may lie behind a barrier. A path may pass through such a form, and the values still count from the given one.", "the_layer_alone_in_rev-vdW-DF2": {"copies_by_their_bonds": {"N to 1 Co; N to 1 Si": 5}}, "search": "The learned potential PET-MAD began 18 scans and 40 guesses with the bonds half made, tried tops in 64 further arrangements of the spectators, and refined the lowest. DFT tried 3 of its lowest paths, and a lower one may exist. Moves between sites, of the spectators too, are taken to be faster than the step.", "known_errors": ["Against 15 barriers of small molecules on Ru, Rh, Ir and NiAl, derived from measurements (three are those of functionals that match molecular beams, one of them RPBE), the mean absolute error was 0.41 eV (46% of the mean size) in rev-vdW-DF2, 0.50 (55%) in r²SCAN+rVV10, 0.35 (39%) in optB88-vdW and 0.16 (18%) in RPBE. On average rev-vdW-DF2 put the 7 from the gas 0.56 eV (77%) too low, the 5 splittings on the surface 0.29 eV (31%) too low and the 3 recombinations 0.28 eV (22%) too high. In rev-vdW-DF2, 29 differences between them of over 0.2 eV (0.87 on average) were 58% off, and 86% had the right sign. So rev-vdW-DF2 missed our pass mark (0.2 eV and 25%, with differences under 50% off and 85% right in sign). RPBE met it. Trends between faces are barely tested. No measured case had a halogen, a precursor or a large ligand, or was on Mo or a silicide.", "That check is of clean faces. Among spectators only two values were checked, water's binding among O on Ru and CO's barrier to burning among O on Rh (with 0.44 of a layer, against the measured 0.5), and the mean absolute error was 0.18 eV (20% of the mean size) in rev-vdW-DF2, 0.33 (37%) in r²SCAN+rVV10, 0.18 (21%) in optB88-vdW and 0.27 (30%) in RPBE. These are too few for a pass.", "A lower arrangement may exist. A fragment that is no step's reactant has seldom had such a start.", "Of 161 random states and tops on covered faces, a search twice as long from another seed found one lower by over 0.1 eV for 29 (18%), by 1.12 eV at most, and only a higher one for 25. It found one for 1 of the 2 that had none.", "In 14 random cases with no spin in the narrower cells, VASP's r²SCAN+rVV10 gave the saddles' heights over their two ends within 0.008 eV of this program's on average (1.0% of their mean size), and 0.04 eV at worst."], "outcome": "The top is a saddle that was converged on DFT's forces, with a negative curvature along its mode. DFT relaxations from its two sides gave the structures before and after it. Those could stop at 0.05 eV/Å, so either may be a shelf and no true minimum.", "top_above_the_reactants_eV": {"covered": {"rev-vdW-DF2": 0.6, "r²SCAN+rVV10": 0.63, "optB88-vdW": 0.7, "RPBE": 1.01, "range": "0.41 eV, 56% of their mean size (0.10 eV without RPBE)"}, "clean": {"rev-vdW-DF2": 0.4, "r²SCAN+rVV10": 0.44, "optB88-vdW": 0.38, "RPBE": 0.38}}, "top_above_the_free_molecule_eV": {"covered": {"rev-vdW-DF2": 0.07, "r²SCAN+rVV10": -0.1, "optB88-vdW": 0.04, "RPBE": 1.82, "range": "1.92 eV, 378% of their mean size (0.17 eV without RPBE)", "signs": "differ"}, "clean": {"rev-vdW-DF2": -1.17, "r²SCAN+rVV10": -1.34, "optB88-vdW": -1.11, "RPBE": -0.36}}, "top_above_the_products_eV": {"covered": {"rev-vdW-DF2": 1.45, "r²SCAN+rVV10": 1.55, "optB88-vdW": 1.5, "RPBE": 1.59, "range": "0.14 eV, 9% of their mean size (0.10 eV without RPBE)"}, "clean": {"rev-vdW-DF2": 0.45, "r²SCAN+rVV10": 0.59, "optB88-vdW": 0.34, "RPBE": 0.42}}, "reaction_energy_eV": {"covered": {"r²SCAN+rVV10": -0.92, "optB88-vdW": -0.81, "RPBE": -0.57, "signs": "agree"}, "clean": {"rev-vdW-DF2": -0.06, "r²SCAN+rVV10": -0.15, "optB88-vdW": 0.04, "RPBE": -0.04}}, "rise_of_the_top_from_the_clean_face_eV": {"rev-vdW-DF2": 1.24, "r²SCAN+rVV10": 1.25, "optB88-vdW": 1.15, "RPBE": 2.18, "range": "1.03 eV, 71% of their mean size (0.10 eV without RPBE)", "signs": "agree"}, "entrance": "PET-MAD pressed the molecule through the layer onto the slab and lifted it off in several ways, and DFT relaxed only the highest point of the lowest one or two, with the height of its centre held and springs that keep its bonds from stretching far, which can raise it. A point whose layer then moved by over 0.8 Å is passed over, so the easiest way in may be lower. It lay 5.5 Å from the slab, and at -0.22 eV against the free molecule in rev-vdW-DF2. So no clear barrier over the gas was seen, but the potential may hide one further in. The layer moved by up to 0.5 Å in that relaxation, so a point further in may lie higher.", "rates": {"about": "By transition-state theory, at kT/h over the highest in free energy of the top and the two sides, with no tunnelling, diffusion or count of equivalent paths. Where two fragments meet, a constant is per site, and is to be multiplied by both coverages. The adsorbate's atoms vibrate harmonically on a rigid slab, with imaginary modes and those under 50 cm⁻¹ raised to that, which understates the entropy of what is loosely bound. They leave out the layer's own vibrations and the entropy of its arrangements.", "°C": [200, 300, 400], "forward": {"rev-vdW-DF2_zero_point_change_to_the_top_eV": -0.06, "rev-vdW-DF2_prefactor_over_the_top_at_300_°C_per_s": "4.8e+12", "log10_rate_constant_per_s": {"rev-vdW-DF2": [6.9, 7.9, 8.7], "r²SCAN+rVV10": [6.5, 7.6, 8.4], "optB88-vdW": [5.8, 7.1, 7.9], "RPBE": [2.4, 4.3, 5.6], "range": [4.5, 3.6, 3.1], "range_without_RPBE": [1.1, 0.8, 0.8]}}, "backward": {"rev-vdW-DF2_zero_point_change_to_the_top_eV": -0.06, "rev-vdW-DF2_prefactor_over_the_top_at_300_°C_per_s": "9.3e+12", "log10_rate_constant_per_s": {"rev-vdW-DF2": [-2.0, 0.7, 2.6], "r²SCAN+rVV10": [-3.0, -0.1, 1.9], "optB88-vdW": [-2.5, 0.2, 2.2], "RPBE": [-3.4, -0.5, 1.6], "range": [1.4, 1.2, 1.0], "range_without_RPBE": [1.0, 0.8, 0.7]}}, "from_the_gas": {"about": "Of an ideal gas that is trapped at every collision, and then either leaves or takes this step, on 15 sites a nm². It assumes a free way to where the path begins, which may be a ready hole in the layer, so the real chance may be orders of magnitude lower.", "collisions_per_site_and_s_at_10_Pa": [9900.0, 9000.0, 8300.0], "log10_chance_per_collision_if_the_way_in_is_free": {"rev-vdW-DF2": [-5.0, -4.7, -4.5], "r²SCAN+rVV10": [-3.2, -3.3, -3.3], "optB88-vdW": [-4.7, -4.5, -4.3], "RPBE": [-23.7, -20.2, -17.7], "range": [20.5, 16.9, 14.4], "range_without_RPBE": [1.8, 1.4, 1.2]}}}, "in_rev-vdW-DF2": {"apart": {"SiH3Cl*": "Si to 1 Co and 1 Si; H to 1 Co", "Cl*": "Cl to 1 Co", "SiH3*": "Si to 1 Co"}, "along_the_path": {"before": {"eV_against_the_top_on_the_structures_mesh": -0.51, "parting_Si1–Cl5_Å": 2.28, "bonded": "Si to 1 Co; H to 1 Co; Cl to 1 Co"}, "top": {"eV_against_the_top_on_the_structures_mesh": 0.0, "parting_Si1–Cl5_Å": 2.91, "bonded": "Si to 1 Co; Cl to 1 Co"}, "after": {"eV_against_the_top_on_the_structures_mesh": -0.31, "parting_Si1–Cl5_Å": 3.54, "bonded": "Si to 1 Co; Cl to 1 Co"}}, "at_the_top": {"bonds_to_the_slab_Å": {"Si1–Co(s)": [2.23], "Cl5–Co(s)": [2.29]}, "own_bonds_Å": {"Si1–H2": 1.5, "Si1–H3": 1.5, "Si1–H4": 1.56}, "bader_charge_e": -0.58, "bader_charges_e": {"Si1": 1.95, "H2": -0.67, "H3": -0.66, "H4": -0.59, "Cl5": -0.61}, "work_function_eV": {"the_layer_alone": 2.56, "with_it": 2.92}, "wavenumbers_cm-1": "393i 120 140 178 184 222 313 401 518 774 839 960 1818 2109 2125", "to_the_nearest_spectators_Å": ["H2–H(l) 1.91", "H2–H(l) 2.28", "Cl5–H(l) 2.55"], "structure_Å": "Si1 0.00 0.00 2.08; H2 -1.14 0.72 2.73; H3 0.49 -0.91 3.16; H4 1.12 1.08 1.96; Cl5 -1.83 -2.27 1.95; Co(s) 0.59 0.21 -0.06; Co(s) -2.41 -2.88 -0.17; H(l) -3.02 1.02 2.62; H(l) -1.21 2.92 3.33; H(l) -3.16 -4.27 2.79"}}, "notes": ["Some of the clean face's values are from a cell of another width.", "In RPBE the reactant lies above the free molecule at this structure, so barriers and rates from that state mean little there."], "doubts": ["Some of these results are doubtful; see the notes after them."], "notes_on_the_results": {"doubts": ["SiH3Cl*, with the layer, moves an atom of the slab by about 1.05 Å, so it doesn't simply lie on the face as that was cut.", "On PET-MAD 13 of 56 starts of SiH3Cl* broke up, so it may split where it reaches the slab, as most of those starts put it in a ready hole in the layer. Its state is only the lowest that stayed whole.", "On PET-MAD 18 of 40 starts of SiH3Cl* on the clean face broke up, so it may split as it lands. Its state is only the lowest that stayed whole."]}, "run_times": ["a search for a fragment's layers with the learned potential PET-MAD (248 atoms): 10,028 s on 16 vCPUs (AMD EPYC).", "anneals by molecular dynamics, and relaxations with a learned potential, and not DFT (203 atoms): 44 s on one shared H100.", "relaxations with a learned potential, and not DFT (203 atoms): 2 s on one shared H100.", "rev-vdW-DF2 relaxation of a slab in our DFT code, 4 runs (203 atoms): 464 to 829 s each on 16 vCPUs (AMD EPYC).", "rev-vdW-DF2 single point on a slab in our DFT code, with a search for lower electronic states, 4 runs (203 to 208 atoms): 195 to 2,764 s each on 16 vCPUs (AMD EPYC, Intel Xeon).", "a search for a fragment's poses with the learned potential PET-MAD (133 atoms): 544 s on 16 vCPUs (AMD EPYC).", "a search for a step's saddles with the learned potential PET-MAD, 2 runs (133 to 208 atoms): 1,445 to 3,650 s each on 16 vCPUs (AMD EPYC, Intel Xeon).", "a search for a fragment's poses among spectators with the learned potential PET-MAD (208 atoms): 3,528 s on 16 vCPUs (Intel Xeon).", "rev-vdW-DF2 search for a saddle and its ends in our DFT code, with the learned potential PET-MAD choosing the steps (208 atoms): 1,794 s on 16 vCPUs (AMD EPYC).", "r²SCAN+rVV10 single point on a slab in our DFT code, with a search for lower electronic states, 2 runs (203 to 208 atoms): 232 to 494 s each on 16 vCPUs (AMD EPYC, Intel Xeon).", "optB88-vdW single point on a slab in our DFT code, with a search for lower electronic states, 2 runs (203 to 208 atoms): 55 to 75 s each on 16 vCPUs (AMD EPYC).", "RPBE single point on a slab in our DFT code, with a search for lower electronic states, 2 runs (203 to 208 atoms): 37 to 40 s each on 16 vCPUs (AMD EPYC).", "rev-vdW-DF2 force constants of an adsorbate by finite differences in our DFT code (208 atoms): 2,047 s on 16 vCPUs (Intel Xeon)."]}